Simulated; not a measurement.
{"material": "amorphous Ti₀.₇Y₀.₃O₁.₈₅ on AlGaAs₂", "family": "amorphous insulators on silicon, germanium and other cubic channels", "design": {"channel": "AlGaAs2", "host": "Ti", "guest": "Y", "share": 0.3, "nitrogen": 0}, "what": "one periodic stack of amorphous Ti₀.₇Y₀.₃O₁.₈₅ and AlGaAs₂(001), with two interfaces", "formula": "Al24Ga24Ti32Y14As40O97", "method": "A stack is periodic, with two abrupt interfaces on AlGaAs₂(001), and has no native oxide, interlayer, hydrogen or fixed charge. Both of the channel's faces end in Al and Ga. The insulator has just enough extra anions to take the electrons of the faces' cut bonds. The channel is an unstrained, ordered cell of eight atoms, and not a random alloy. The insulator was melted and quenched between the faces by the learned potential PET-MAD, with every mass set to 25 u, under restraints that keep the channel whole, its back bonds free of anions, the anions apart and the film unpolarised. Then r²SCAN relaxed it for up to about eight steps at one k-point, with the channel's inner planes held, and lined up the two sides by the potentials at their atoms. The insulator's edges are medians over 6 cells of the glass alone, which PET-MAD quenched and r²SCAN relaxed. They are from PBE0 with 1/ε∞ of exact exchange, in one snapshot of PET-MAD's zero-point and 300 K vibrations. The channel's edges are HSE06's at r²SCAN's lattice, with the valence edge raised as spin–orbit coupling raises r²SCAN's. The code is our DFT code, but for the channel's lattice and spin–orbit shift and the glass's ε∞, which are VASP's.", "check_against_measurements": {"summary": "This method failed its check, against internal photoemission from one group on 12 channels and photoemission from seven groups on silicon. Between channels, a change in the insulator's conduction edge over the channel's valence edge was 0.68 eV off (root mean square), where 0.5 was allowed and predicting no change gives 0.70. A change of insulator was 0.69 eV off for electrons, against 0.64, and 0.87 for holes, against 0.92. Without silica, both were about twice as far off as predicting no change. Against internal photoemission, the conduction edges of insulators other than silica lay 0.5 eV too low on silicon, on average, and 0.5 eV too high on germanium. Barriers for holes were 0.7 eV too high on average, and Al₂O₃'s and HfO₂'s on silicon 0.9 to 2.3 eV too high. Nine of the alloy channels weren't compared, SiGe among them. The channel's gap, which the barrier for electrons subtracts, is unchecked, as are the density, the permittivity and the bonds.", "properties": {}}, "caveats": ["The potential feels no long-range field, and it sets where the ions near the interface end up, and so the interface's dipole. Melting eight pairs again in r²SCAN moved their mean barriers by up to 0.7 eV, and the standard errors leave that out.", "A stack has a gap if r²SCAN gives it over 0.3 eV at its one k-point. The others are averaged in, and the mean is unsound if they are the majority.", "By our own rule, a cell is partly crystallised if its cations' strongest Bragg peak is over half a perfect crystal's. Glassy ones have 0.15 to 0.4 of it, and some lie between.", "The hybrid's gaps of these glasses can miss those of real films by about 2 eV either way. Silica's is 9.9 eV against a measured 8.9 (Afanas'ev and Stesmans, 2000)."], "this_stack": {"electron_barrier_ev": 0.253, "hole_barrier_ev": 2.919, "r2scan_gap_at_one_k_point_ev": 1.163}, "mean_of_all_stacks": {"electron_barrier_ev": 0.202, "hole_barrier_ev": 2.969, "percent_with_a_gap": 100.0}, "partly_crystallised": false, "strongest_bragg_peak_of_the_cations": 0.251, "mean_atom_of_the_channel_faces": {"bonds_to_insulator_anions": 2.0, "bonds_to_insulator_cations": 0.188, "bonds_along_the_face": 0.0, "share_with_under_four_bonds": 0.125}, "largest_force_left_ev_angstrom": 0.14, "quench_ps": 13.8, "structure_from_learned_potential": {"lattice_angstrom": [[11.347, 0.0, 0.0], [0.0, 11.347, 0.0], [0.0, 0.0, 31.686]], "sites_fractional": [["Al", 0.984, 0.9841, 0.4519], ["Ga", 0.2693, 0.2645, 0.4424], ["Al", 0.0013, 0.4945, 0.4605], ["Ga", 0.2618, 0.7642, 0.4356], ["Al", 0.4582, 0.9806, 0.4591], ["Ga", 0.7827, 0.2844, 0.4533], ["Al", 0.4476, 0.4975, 0.4592], ["Ga", 0.7888, 0.7877, 0.4355], ["As", 0.1191, 0.3795, 0.4032], ["As", 0.3826, 0.1193, 0.4038], ["As", 0.1184, 0.884, 0.4012], ["As", 0.376, 0.6177, 0.3988], ["As", 0.6204, 0.3886, 0.4132], ["As", 0.8822, 0.1321, 0.4063], ["As", 0.6177, 0.8869, 0.4082], ["As", 0.888, 0.6204, 0.4053], ["Al", 0.0022, 0.2501, 0.3588], ["Ga", 0.2514, 0.0054, 0.3575], ["Al", 0.0013, 0.749, 0.3575], ["Ga", 0.2448, 0.4955, 0.3571], ["Al", 0.5093, 0.256, 0.362], ["Ga", 0.7517, 0.0085, 0.361], ["Al", 0.5051, 0.7519, 0.3592], ["Ga", 0.7454, 0.5004, 0.362], ["As", 0.1246, 0.125, 0.3133], ["As", 0.3754, 0.375, 0.3133], ["As", 0.1246, 0.625, 0.3133], ["As", 0.3754, 0.875, 0.3133], ["As", 0.6246, 0.125, 0.3133], ["As", 0.8754, 0.375, 0.3133], ["As", 0.6246, 0.625, 0.3133], ["As", 0.8754, 0.875, 0.3133], ["Al", 0.0, 0.0, 0.2686], ["Ga", 0.25, 0.25, 0.2686], ["Al", 0.0, 0.5, 0.2686], ["Ga", 0.25, 0.75, 0.2686], ["Al", 0.5, 0.0, 0.2686], ["Ga", 0.75, 0.25, 0.2686], ["Al", 0.5, 0.5, 0.2686], ["Ga", 0.75, 0.75, 0.2686], ["As", 0.1246, 0.375, 0.2238], ["As", 0.3754, 0.125, 0.2238], ["As", 0.1246, 0.875, 0.2238], ["As", 0.3754, 0.625, 0.2238], ["As", 0.6246, 0.375, 0.2238], ["As", 0.8754, 0.125, 0.2238], ["As", 0.6246, 0.875, 0.2238], ["As", 0.8754, 0.625, 0.2238], ["Al", 0.0, 0.25, 0.1791], ["Ga", 0.25, 0.0, 0.1791], ["Al", 0.0, 0.75, 0.1791], ["Ga", 0.25, 0.5, 0.1791], ["Al", 0.5, 0.25, 0.1791], ["Ga", 0.75, 0.0, 0.1791], ["Al", 0.5, 0.75, 0.1791], ["Ga", 0.75, 0.5, 0.1791], ["As", 0.1246, 0.125, 0.1343], ["As", 0.3754, 0.375, 0.1343], ["As", 0.1246, 0.625, 0.1343], ["As", 0.3754, 0.875, 0.1343], ["As", 0.6246, 0.125, 0.1343], ["As", 0.8754, 0.375, 0.1343], ["As", 0.6246, 0.625, 0.1343], ["As", 0.8754, 0.875, 0.1343], ["Al", 0.0111, 0.9916, 0.087], ["Ga", 0.2482, 0.2458, 0.09], ["Al", 0.0011, 0.4969, 0.0894], ["Ga", 0.2473, 0.7511, 0.0863], ["Al", 0.4996, 0.0017, 0.0901], ["Ga", 0.7446, 0.2534, 0.0894], ["Al", 0.503, 0.4991, 0.0863], ["Ga", 0.7612, 0.735, 0.0878], ["As", 0.1156, 0.3615, 0.0456], ["As", 0.3688, 0.1198, 0.0458], ["As", 0.1155, 0.8523, 0.0363], ["As", 0.3824, 0.6303, 0.0398], ["As", 0.6147, 0.3606, 0.0387], ["As", 0.8842, 0.137, 0.0475], ["As", 0.6236, 0.8668, 0.0479], ["As", 0.889, 0.6113, 0.0398], ["Al", 0.9774, 0.2671, 0.9933], ["Ga", 0.2725, 0.9645, 0.003], ["Al", 0.0296, 0.6644, 0.9693], ["Ga", 0.2434, 0.4872, 0.0056], ["Al", 0.4436, 0.2547, 0.9923], ["Ga", 0.7732, 0.9833, 0.0178], ["Al", 0.5015, 0.7785, 0.9922], ["Ga", 0.7783, 0.457, 0.999], ["Ti", 0.7475, 0.6386, 0.9192], ["O", 0.4072, 0.2441, 0.6408], ["O", 0.2346, 0.0286, 0.9504], ["O", 0.0798, 0.3016, 0.5511], ["O", 0.428, 0.8465, 0.5572], ["Ti", 0.1167, 0.6382, 0.5298], ["O", 0.8676, 0.5165, 0.7848], ["O", 0.4559, 0.4919, 0.8923], ["Ti", 0.8213, 0.6741, 0.6203], ["O", 0.8762, 0.3564, 0.9664], ["Ti", 0.7717, 0.4127, 0.6311], ["O", 0.8875, 0.5992, 0.6956], ["Ti", 0.5611, 0.7901, 0.8416], ["O", 0.437, 0.5522, 0.7212], ["O", 0.2947, 0.6746, 0.5642], ["O", 0.1771, 0.2935, 0.7901], ["O", 0.0707, 0.1356, 0.7341], ["O", 0.4971, 0.1212, 0.8463], ["O", 0.4649, 0.6532, 0.8225], ["O", 0.8954, 0.3909, 0.4782], ["Ti", 0.3864, 0.7688, 0.6118], ["Y", 0.0665, 0.4617, 0.7899], ["Ti", 0.2873, 0.3041, 0.6707], ["Ti", 0.1066, 0.0797, 0.9203], ["O", 0.8218, 0.7266, 0.5696], ["O", 0.7153, 0.9499, 0.5642], ["O", 0.1413, 0.5647, 0.9707], ["O", 0.3821, 0.8456, 0.4673], ["O", 0.612, 0.8682, 0.7184], ["O", 0.1391, 0.2471, 0.6594], ["O", 0.793, 0.8081, 0.8927], ["O", 0.4894, 0.1749, 0.9501], ["O", 0.577, 0.1447, 0.7012], ["O", 0.9957, 0.9266, 0.6142], ["O", 0.7044, 0.4103, 0.7223], ["Y", 0.9392, 0.4336, 0.5485], ["O", 0.4072, 0.8912, 0.977], ["O", 0.3069, 0.9951, 0.8704], ["Ti", 0.3737, 0.0234, 0.8219], ["O", 0.2088, 0.2153, 0.4958], ["Y", 0.7438, 0.1584, 0.5583], ["O", 0.8493, 0.1991, 0.7268], ["O", 0.2143, 0.0771, 0.801], ["O", 0.5521, 0.7828, 0.6213], ["O", 0.2477, 0.8865, 0.6132], ["O", 0.9646, 0.1086, 0.6619], ["Ti", 0.5402, 0.5083, 0.8474], ["O", 0.5477, 0.8802, 0.8849], ["O", 0.2807, 0.091, 0.6967], ["O", 0.6693, 0.2963, 0.6522], ["O", 0.2012, 0.094, 0.5762], ["Ti", 0.2318, 0.7563, 0.6975], ["O", 0.2424, 0.4494, 0.6509], ["O", 0.9745, 0.9871, 0.9023], ["O", 0.464, 0.612, 0.4971], ["O", 0.7855, 0.9952, 0.7736], ["O", 0.6788, 0.6603, 0.7399], ["Y", 0.5055, 0.5141, 0.9561], ["O", 0.3189, 0.414, 0.5647], ["O", 0.2027, 0.6744, 0.6412], ["O", 0.7834, 0.3488, 0.5787], ["O", 0.3839, 0.7987, 0.6747], ["Ti", 0.558, 0.1791, 0.6391], ["O", 0.7342, 0.1966, 0.496], ["O", 0.6962, 0.5655, 0.6407], ["O", 0.4601, 0.0554, 0.5049], ["O", 0.9373, 0.0992, 0.5587], ["O", 0.2244, 0.7024, 0.4895], ["Y", 0.0466, 0.5225, 0.6594], ["Ti", 0.2882, 0.5341, 0.6015], ["Ti", 0.3754, 0.46, 0.7592], ["O", 0.1151, 0.5392, 0.5769], ["O", 0.3524, 0.383, 0.4741], ["Ti", 0.2566, 0.1585, 0.7521], ["O", 0.9789, 0.7183, 0.6444], ["O", 0.1352, 0.4739, 0.4947], ["O", 0.049, 0.3956, 0.7214], ["Ti", 0.2194, 0.3626, 0.5224], ["Y", 0.1481, 0.0501, 0.6458], ["O", 0.8785, 0.8794, 0.4714], ["Y", 0.4568, 0.9877, 0.707], ["Y", 0.8435, 0.6713, 0.8268], ["O", 0.3687, 0.3894, 0.9824], ["O", 0.6564, 0.3774, 0.8566], ["O", 0.2626, 0.5578, 0.7845], ["O", 0.5057, 0.0075, 0.6352], ["Y", 0.5526, 0.6664, 0.6817], ["O", 0.4776, 0.4234, 0.8015], ["O", 0.42, 0.6047, 0.6244], ["O", 0.8842, 0.7519, 0.757], ["Ti", 0.6502, 0.9162, 0.6149], ["Ti", 0.9075, 0.8512, 0.9288], ["O", 0.0691, 0.7784, 0.5569], ["O", 0.8935, 0.9253, 0.7092], ["Ti", 0.3265, 0.7173, 0.7996], ["Ti", 0.687, 0.2493, 0.7238], ["Ti", 0.9252, 0.0676, 0.7484], ["O", 0.8992, 0.5254, 0.6093], ["O", 0.8749, 0.6846, 0.9538], ["Ti", 0.3786, 0.735, 0.5159], ["O", 0.6979, 0.4995, 0.9473], ["O", 0.0587, 0.0148, 0.4982], ["Ti", 0.8742, 0.982, 0.6523], ["Ti", 0.9995, 0.2633, 0.6945], ["O", 0.976, 0.6052, 0.5047], ["O", 0.4362, 0.8696, 0.8088], ["O", 0.1177, 0.8622, 0.6857], ["Y", 0.8394, 0.356, 0.8846], ["O", 0.3222, 0.319, 0.7278], ["O", 0.6492, 0.641, 0.8636], ["O", 0.5763, 0.693, 0.9556], ["O", 0.4019, 0.0943, 0.7641], ["Ti", 0.0879, 0.1974, 0.8241], ["O", 0.8427, 0.5496, 0.8853], ["O", 0.0589, 0.7603, 0.9233], ["O", 0.5598, 0.1683, 0.5821], ["O", 0.7367, 0.056, 0.637], ["O", 0.9679, 0.0862, 0.8058], ["O", 0.0401, 0.1787, 0.9559], ["O", 0.8451, 0.9222, 0.9729], ["Ti", 0.0856, 0.7406, 0.8626], ["Ti", 0.7854, 0.5437, 0.7364], ["O", 0.7541, 0.1633, 0.8599], ["Y", 0.9052, 0.8951, 0.5443], ["O", 0.6499, 0.2283, 0.7787], ["Ti", 0.7386, 0.8481, 0.7513], ["Ti", 0.9729, 0.749, 0.7075], ["O", 0.1009, 0.6553, 0.7182], ["Ti", 0.0863, 0.1344, 0.5387], ["O", 0.7028, 0.8216, 0.8104], ["O", 0.7711, 0.8316, 0.6439], ["Y", 0.4328, 0.0161, 0.9201], ["Y", 0.4027, 0.0469, 0.566], ["Ti", 0.1086, 0.7964, 0.6133], ["O", 0.9696, 0.8251, 0.8388], ["O", 0.288, 0.7908, 0.7499], ["O", 0.1403, 0.1765, 0.877], ["O", 0.9075, 0.3552, 0.6593], ["O", 0.0409, 0.6058, 0.8397], ["O", 0.232, 0.7621, 0.841], ["Ti", 0.6224, 0.2227, 0.8349], ["O", 0.984, 0.3267, 0.8371], ["Y", 0.8365, 0.9821, 0.8427]]}, "structure_after_r2scan": {"lattice_angstrom": [[11.347, 0.0, 0.0], [0.0, 11.347, 0.0], [0.0, 0.0, 31.686]], "sites_fractional": [["Al", 0.9855, 0.988, 0.4514], ["Ga", 0.2693, 0.2693, 0.442], ["Al", 0.0012, 0.5014, 0.4598], ["Ga", 0.2636, 0.7687, 0.4348], ["Al", 0.4625, 0.9855, 0.4578], ["Ga", 0.7863, 0.2889, 0.4537], ["Al", 0.4493, 0.5029, 0.4588], ["Ga", 0.7893, 0.7897, 0.4367], ["As", 0.1192, 0.3824, 0.4035], ["As", 0.3816, 0.1232, 0.4039], ["As", 0.1191, 0.887, 0.4012], ["As", 0.3756, 0.6208, 0.3989], ["As", 0.6215, 0.3906, 0.4141], ["As", 0.8819, 0.1356, 0.4065], ["As", 0.62, 0.8879, 0.4081], ["As", 0.887, 0.6243, 0.4053], ["Al", 0.0032, 0.2514, 0.3586], ["Ga", 0.2529, 0.0071, 0.3573], ["Al", 0.0023, 0.7507, 0.3574], ["Ga", 0.2457, 0.4971, 0.357], ["Al", 0.51, 0.2574, 0.362], ["Ga", 0.7535, 0.0093, 0.3608], ["Al", 0.5063, 0.7531, 0.3591], ["Ga", 0.7457, 0.5014, 0.3618], ["As", 0.1246, 0.125, 0.3133], ["As", 0.3754, 0.375, 0.3133], ["As", 0.1246, 0.625, 0.3133], ["As", 0.3754, 0.875, 0.3133], ["As", 0.6246, 0.125, 0.3133], ["As", 0.8754, 0.375, 0.3133], ["As", 0.6246, 0.625, 0.3133], ["As", 0.8754, 0.875, 0.3133], ["Al", 0.0, 0.0, 0.2686], ["Ga", 0.25, 0.25, 0.2686], ["Al", 0.0, 0.5, 0.2686], ["Ga", 0.25, 0.75, 0.2686], ["Al", 0.5, 0.0, 0.2686], ["Ga", 0.75, 0.25, 0.2686], ["Al", 0.5, 0.5, 0.2686], ["Ga", 0.75, 0.75, 0.2686], ["As", 0.1246, 0.375, 0.2238], ["As", 0.3754, 0.125, 0.2238], ["As", 0.1246, 0.875, 0.2238], ["As", 0.3754, 0.625, 0.2238], ["As", 0.6246, 0.375, 0.2238], ["As", 0.8754, 0.125, 0.2238], ["As", 0.6246, 0.875, 0.2238], ["As", 0.8754, 0.625, 0.2238], ["Al", 0.0, 0.25, 0.1791], ["Ga", 0.25, 0.0, 0.1791], ["Al", 0.0, 0.75, 0.1791], ["Ga", 0.25, 0.5, 0.1791], ["Al", 0.5, 0.25, 0.1791], ["Ga", 0.75, 0.0, 0.1791], ["Al", 0.5, 0.75, 0.1791], ["Ga", 0.75, 0.5, 0.1791], ["As", 0.1246, 0.125, 0.1343], ["As", 0.3754, 0.375, 0.1343], ["As", 0.1246, 0.625, 0.1343], ["As", 0.3754, 0.875, 0.1343], ["As", 0.6246, 0.125, 0.1343], ["As", 0.8754, 0.375, 0.1343], ["As", 0.6246, 0.625, 0.1343], ["As", 0.8754, 0.875, 0.1343], ["Al", 0.0108, 0.9913, 0.087], ["Ga", 0.2481, 0.2457, 0.0902], ["Al", 0.0014, 0.4967, 0.0891], ["Ga", 0.2466, 0.7515, 0.0866], ["Al", 0.4992, 0.0015, 0.09], ["Ga", 0.7444, 0.2534, 0.0902], ["Al", 0.5025, 0.4995, 0.0861], ["Ga", 0.7606, 0.7364, 0.088], ["As", 0.1165, 0.3614, 0.0452], ["As", 0.3674, 0.119, 0.0457], ["As", 0.1125, 0.8508, 0.0359], ["As", 0.3819, 0.6317, 0.0396], ["As", 0.6139, 0.3598, 0.0388], ["As", 0.8842, 0.1387, 0.0483], ["As", 0.6223, 0.8663, 0.0475], ["As", 0.8868, 0.6122, 0.0394], ["Al", 0.9759, 0.2672, 0.9939], ["Ga", 0.2698, 0.9641, 0.0034], ["Al", 0.0238, 0.6692, 0.972], ["Ga", 0.2407, 0.4905, 0.005], ["Al", 0.4433, 0.2556, 0.9933], ["Ga", 0.7695, 0.9881, 0.0187], ["Al", 0.5001, 0.7785, 0.9919], ["Ga", 0.7774, 0.4572, 0.9993], ["Ti", 0.7376, 0.6479, 0.9216], ["O", 0.4014, 0.2567, 0.6419], ["O", 0.23, 0.0281, 0.9504], ["O", 0.0799, 0.3134, 0.5499], ["O", 0.429, 0.8551, 0.5561], ["Ti", 0.1147, 0.6495, 0.529], ["O", 0.8634, 0.528, 0.7843], ["O", 0.4509, 0.4952, 0.894], ["Ti", 0.8184, 0.6879, 0.62], ["O", 0.8757, 0.3572, 0.9665], ["Ti", 0.7688, 0.426, 0.6307], ["O", 0.8806, 0.6133, 0.696], ["Ti", 0.549, 0.7933, 0.8438], ["O", 0.4294, 0.5653, 0.7222], ["O", 0.2947, 0.6851, 0.5641], ["O", 0.1708, 0.3019, 0.792], ["O", 0.0623, 0.151, 0.7342], ["O", 0.4938, 0.1254, 0.8465], ["O", 0.451, 0.6597, 0.8257], ["O", 0.8969, 0.3978, 0.4787], ["Ti", 0.3875, 0.7801, 0.6108], ["Y", 0.0598, 0.4674, 0.7916], ["Ti", 0.283, 0.3218, 0.6712], ["Ti", 0.1025, 0.0808, 0.9202], ["O", 0.8192, 0.7405, 0.5695], ["O", 0.7147, 0.9631, 0.5651], ["O", 0.1356, 0.5685, 0.9711], ["O", 0.3842, 0.8514, 0.4664], ["O", 0.6038, 0.8732, 0.7186], ["O", 0.1377, 0.2604, 0.6609], ["O", 0.782, 0.8133, 0.8945], ["O", 0.4876, 0.1771, 0.9505], ["O", 0.5743, 0.1562, 0.701], ["O", 0.9972, 0.9389, 0.6139], ["O", 0.699, 0.4183, 0.7229], ["Y", 0.939, 0.4459, 0.5483], ["O", 0.4042, 0.8902, 0.9768], ["O", 0.2998, 0.0045, 0.8699], ["Ti", 0.3683, 0.0305, 0.8219], ["O", 0.2098, 0.2222, 0.4961], ["Y", 0.7428, 0.171, 0.5594], ["O", 0.8433, 0.2049, 0.7257], ["O", 0.2093, 0.0835, 0.8001], ["O", 0.5517, 0.795, 0.6218], ["O", 0.2486, 0.8966, 0.6112], ["O", 0.9646, 0.1269, 0.6583], ["Ti", 0.5325, 0.5137, 0.8487], ["O", 0.5325, 0.8781, 0.8881], ["O", 0.2756, 0.0971, 0.6981], ["O", 0.6629, 0.3108, 0.6504], ["O", 0.2, 0.1063, 0.5761], ["Ti", 0.2298, 0.7673, 0.6969], ["O", 0.237, 0.4649, 0.651], ["O", 0.9712, 0.9887, 0.9015], ["O", 0.4625, 0.6177, 0.4971], ["O", 0.7841, 0.9958, 0.7731], ["O", 0.6704, 0.6655, 0.7428], ["Y", 0.5053, 0.5113, 0.9577], ["O", 0.3159, 0.426, 0.5647], ["O", 0.1976, 0.686, 0.6413], ["O", 0.7833, 0.3623, 0.5782], ["O", 0.3818, 0.8102, 0.6745], ["Ti", 0.5533, 0.1935, 0.6388], ["O", 0.7413, 0.1999, 0.4969], ["O", 0.6934, 0.5792, 0.641], ["O", 0.4634, 0.0608, 0.5038], ["O", 0.9368, 0.111, 0.5595], ["O", 0.2241, 0.7133, 0.4896], ["Y", 0.041, 0.5363, 0.6605], ["Ti", 0.284, 0.5461, 0.6008], ["Ti", 0.3678, 0.4708, 0.7597], ["O", 0.1136, 0.5512, 0.5767], ["O", 0.352, 0.3891, 0.4738], ["Ti", 0.253, 0.1671, 0.7527], ["O", 0.9756, 0.732, 0.6451], ["O", 0.1358, 0.4847, 0.4939], ["O", 0.0435, 0.4078, 0.7221], ["Ti", 0.2205, 0.3726, 0.5211], ["Y", 0.1485, 0.0638, 0.6448], ["O", 0.8799, 0.8841, 0.4714], ["Y", 0.4525, 0.9984, 0.7065], ["Y", 0.8344, 0.6743, 0.8289], ["O", 0.3675, 0.3902, 0.983], ["O", 0.6481, 0.3807, 0.8581], ["O", 0.2534, 0.5664, 0.7851], ["O", 0.5047, 0.02, 0.6353], ["Y", 0.5469, 0.6784, 0.6821], ["O", 0.4701, 0.4337, 0.8016], ["O", 0.4164, 0.6177, 0.6251], ["O", 0.873, 0.7684, 0.7556], ["Ti", 0.6501, 0.9301, 0.6157], ["Ti", 0.9008, 0.8554, 0.9294], ["O", 0.0666, 0.7883, 0.557], ["O", 0.9087, 0.9438, 0.707], ["Ti", 0.3165, 0.7243, 0.8001], ["Ti", 0.6829, 0.2571, 0.7253], ["Ti", 0.9211, 0.0748, 0.7487], ["O", 0.8967, 0.5394, 0.6097], ["O", 0.8665, 0.6904, 0.9549], ["Ti", 0.3792, 0.7429, 0.5151], ["O", 0.6976, 0.4976, 0.9471], ["O", 0.0545, 0.0238, 0.4986], ["Ti", 0.8761, 0.9982, 0.6512], ["Ti", 0.9949, 0.2744, 0.695], ["O", 0.9746, 0.6139, 0.5042], ["O", 0.431, 0.8764, 0.8095], ["O", 0.1241, 0.8771, 0.6834], ["Y", 0.8308, 0.3682, 0.8889], ["O", 0.3158, 0.3316, 0.7286], ["O", 0.6401, 0.6443, 0.8638], ["O", 0.5788, 0.6925, 0.9554], ["O", 0.3991, 0.1054, 0.7644], ["Ti", 0.0793, 0.2063, 0.8254], ["O", 0.8345, 0.5581, 0.8859], ["O", 0.0514, 0.7636, 0.9246], ["O", 0.5554, 0.1796, 0.5819], ["O", 0.7349, 0.0698, 0.6375], ["O", 0.963, 0.0925, 0.8063], ["O", 0.0363, 0.176, 0.9568], ["O", 0.8429, 0.9293, 0.9734], ["Ti", 0.0774, 0.7445, 0.8641], ["Ti", 0.7797, 0.5523, 0.7364], ["O", 0.7483, 0.1639, 0.8608], ["Y", 0.9061, 0.9095, 0.5434], ["O", 0.6501, 0.2336, 0.7801], ["Ti", 0.7237, 0.8488, 0.7551], ["Ti", 0.967, 0.763, 0.7069], ["O", 0.0943, 0.671, 0.7181], ["Ti", 0.085, 0.1465, 0.5383], ["O", 0.6928, 0.8287, 0.8133], ["O", 0.7716, 0.8467, 0.6444], ["Y", 0.424, 0.0206, 0.9212], ["Y", 0.4018, 0.0563, 0.564], ["Ti", 0.1087, 0.8096, 0.6131], ["O", 0.9597, 0.8261, 0.8402], ["O", 0.2854, 0.7983, 0.75], ["O", 0.1339, 0.1819, 0.8776], ["O", 0.9023, 0.3697, 0.6601], ["O", 0.0333, 0.609, 0.8418], ["O", 0.2207, 0.7732, 0.8406], ["Ti", 0.6197, 0.2263, 0.8366], ["O", 0.975, 0.3332, 0.8385], ["Y", 0.8329, 0.9869, 0.843]]}, "definitions": "The barrier for holes is the channel's valence edge less the insulator's, and that for electrons is the insulator's conduction edge less the channel's. By our own rule, the glass's valence edge passes over one filled level for every 20 anions, which in oxides usually puts it 0.2 to 0.7 eV under the highest, and with nitrogen can put it further. Its conduction edge passes over up to as many empty levels that are spread over fewer than ten atoms.", "run_times": ["r²SCAN and HSE06 on the channel's crystal in our DFT code (8 atoms): 41 s on 16 vCPUs (AMD EPYC).", "melt, quench and vibrations of the glass with PET-MAD, 6 runs (97 atoms): 1,514 to 4,468 s each on 4 vCPUs (AMD EPYC).", "r²SCAN relaxation of the glass in our DFT code, 6 runs (97 atoms): 209 to 408 s each on 16 vCPUs (AMD EPYC).", "levels of the glass in our DFT code, once with HSE06 and twice with dielectric-dependent PBE0, 6 runs (97 atoms): 216 to 552 s each on 16 vCPUs (AMD EPYC, Intel Xeon).", "melt and quench of the insulator on the channel with PET-MAD, 10 runs (231 atoms): 624 to 1,528 s each on 16 vCPUs (AMD EPYC, Intel Xeon).", "r²SCAN relaxation of the stack in our DFT code, 10 runs (231 atoms): 316 to 683 s each on 16 vCPUs (Intel Xeon)."]}